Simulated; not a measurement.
{"material": "TiGe₂ on Cd₂SeTe(001)", "family": "semiconductors under one contact", "design": {"semiconductor": "Cd2SeTe", "face": "(001)", "contact": "TiGe2"}, "name": "TiGe₂ on Cd₂SeTe(001)", "semiconductor": "Cd2SeTe", "semiconductor_face": "(001)", "contact": "TiGe2", "contact_structure": "C54", "contact_space_group": "Fddd", "spin": "none, so any magnetic order is left out", "terminating_element": null, "segregated_element": null, "method": "Periodic cells of alternating semiconductor and contact, each with two interfaces and its own orientation of the contact, which takes the strain. The learned potential PET-MAD chose each cell's endings and arrangement. Our DFT code then relaxed all but the semiconductor's middle in r²SCAN (PAW, 480 eV). A barrier joins r²SCAN's Fermi level to the bulk's HSE06 band edges through the electrostatic potential in that middle, with spin–orbit coupling in the valence edge. It and the interface energy are means of the cell's two interfaces. The interface energy is against the bulk semiconductor and the strained contact, whose strain energy is the learned potential's, at the chemical potentials given, which are in the middle of any range that is left free, and against the pure element for any added atoms. That with no reservoir has each cell at the potentials that favour it least, of those that the two crystals allow with the difference between the two mixed elements held as given. A relaxation has settled once its forces are under 0.12 eV/Å and the next step promises under 0.03 eV, or once they are under 0.35 eV/Å and two steps have gained under 0.03 eV.", "check_against_measurements": {"summary": "The calculated electron barriers were compared with 84 published values, for cleanly laid metals and a few silicides on 16 semiconductors, and their difference between two semiconductors under one contact was 0.42 eV off (root mean square), or 0.38 eV without two partly finished cases. Diamond, SiC, GaN and ZnO were then set aside, as their barriers had been 0.6 to 1.2 eV off in separate checks of changing the contact, and on the other eleven it was 0.30 eV off, against 0.58 eV for predicting none, with barriers that were 0.16 eV too low on average, and nearly 0.4 eV on ZnS, ZnTe and CdTe. The difference between two contacts on one III–V crystal was worse than predicting none, and so was that between two nitrides or other such compounds on Si or Ge. On Ge, counting a later comparison, six of the seven contacts that were calculated under 0.35 eV measure 0.49 to 0.60. The ordered alloys, InAs, GaSb, AlSb, AlP, BP, BAs, BeTe, CdSe, the polar faces of CdS, compound contacts on any of these but Si and Ge, hole barriers, interface energies and the effect of changing the face are unchecked.", "properties": {"electron barrier": {"bar": "missed, with an error in a change of 0.42 eV, against a bar of 0.40 and 1.50 for predicting no change, once two partly finished cases are counted", "least_change_taken_as_resolved": "0.45 eV"}}, "failed": {"a barrier's change between two contacts on one III–V crystal": "an error in a change of 0.22 eV, against a bar of 0.40 and 0.17 for predicting no change", "a barrier's change between two nitrides or other such compounds on Si or Ge": "an error in a change of 0.36 eV, against a bar of 0.40 and 0.26 for predicting no change"}}, "notes": ["every interface is clean and at 0 K; the search lets the outer 3 to 4 Å of each crystal mix, which for a reactive metal can take up most or all of the contact, as that may be only 11 Å thick", "the search is short and can miss the lowest arrangement, and the barriers have no image lowering or band bending", "the k-mesh is shifted to leave out the zone's centre, so states at a band's very edge aren't sampled; a negative barrier means that the Fermi level lies in the band, and its size is rough", "VASP supplied the band edges' small steps from the k-mesh to the true extrema, and the spin–orbit shift", "the two mixed elements' chemical potentials differ as the energies of formation of CdSe and CdTe do, or as nearly as the contact allows", "Cd₂SeTe is an ordered crystal, which stands for the alloy with equal parts", "a parent compound's calculated gap is 0.2 to 0.4 eV too narrow, so this crystal's is probably narrower than the real alloy's"], "caution": "Some of these results are doubtful; see the notes after them.", "electron_barrier_eV": -0.06, "hole_barrier_eV": 1.16, "hse06_band_gap_eV": 1.1, "interface_energy_J_per_m2": 0.71, "interface_energy_with_no_reservoir_J_per_m2": 1.31, "values_are": "means over the cells", "cells_without_a_result": 0, "barrier_standard_error_eV": 0.15, "barrier_standard_error_is": "from the difference between a cell's two interfaces", "chemical_potentials_against_the_elements_eV": {"Cd": -0.55, "Se": -0.95, "Te": -0.55, "Ti": -0.6, "Ge": -0.3}, "cells": [{"contact_face": "(113)", "contact_strains_percent": [3.1, 0.2], "area_angstrom2": 81.0, "formula": "Cd32Ge42Se21Te18Ti25", "electron_barrier_eV": -0.04, "hole_barrier_eV": 1.14, "interface_energy_J_per_m2": 0.69, "rough_electron_barriers_at_the_semiconductors_upper_and_lower_faces_from_the_field_in_its_middle_eV": [0.03, -0.11], "k_mesh": [4, 4, 1], "largest_force_eV_per_angstrom": 0.068, "relaxation_settled": true, "thickest_mixed_layer_angstrom": 0.0, "contact_atoms": 67, "contact_atoms_over_3.6_angstrom_from_the_semiconductors": 42, "structure_from_the_learned_potential": {"lattice_angstrom": [[-9.0, 0.0, 0.0], [-4.5, -9.002, 0.0], [1.65, 4.049, 41.422]], "species": ["Ti", "Ti", "Ti", "Ti", "Ge", "Ge", "Ge", "Ge", "Ge", "Ge", "Ge", "Ge", "Ti", "Ti", "Ti", "Ti", "Te", "Te", "Se", "Se", "Se", "Se", "Cd", "Cd", "Cd", "Cd", "Te", "Te", "Te", "Te", "Cd", "Cd", "Cd", "Cd", "Se", "Se", "Se", "Se", "Cd", "Cd", "Cd", "Cd", "Te", "Te", "Te", "Te", "Cd", "Cd", "Cd", "Cd", "Se", "Se", "Se", "Se", "Cd", "Cd", "Cd", "Cd", "Te", "Te", "Te", "Te", "Cd", "Cd", "Cd", "Cd", "Se", "Se", "Se", "Se", "Cd", "Cd", "Cd", "Cd", "Te", "Te", "Te", "Te", "Cd", "Cd", "Cd", "Cd", "Se", "Se", "Se", "Se", "Se", "Ge", "Ge", "Ti", "Ti", "Ti", "Ge", "Ti", "Ti", "Ge", "Ge", "Ge", "Ge", "Ge", "Ge", "Ge", "Ti", "Ti", "Ti", "Ti", "Ge", "Ge", "Ge", "Ge", "Ge", "Ge", "Ge", "Ge", "Ti", "Ti", "Ti", "Ti", "Ge", "Ge", "Ge", "Ge", "Ge", "Ge", "Ge", "Ge", "Ti", "Ti", "Ti", "Ti", "Ge", "Ge", "Ge", "Ge", "Ge", "Ge", "Ge", "Ge"], "cartesian_positions_angstrom": [[-9.459, -8.956, -18.898], [-2.716, -4.452, -18.877], [-4.942, -6.91, -18.333], [-7.19, -2.378, -18.29], [-2.574, -1.683, -18.156], [-9.288, -6.199, -18.159], [-11.651, -8.654, -17.498], [-4.846, -4.128, -17.373], [-7.21, -7.979, -17.368], [-9.452, -3.471, -17.232], [-11.482, -5.9, -16.637], [-4.757, -1.386, -16.606], [-7.136, -5.225, -16.574], [-0.422, -0.648, -16.536], [-9.46, -7.648, -15.985], [-2.693, -3.016, -15.929], [-4.898, -6.869, -15.568], [-7.286, -2.564, -15.477], [-2.157, -0.75, -14.634], [-8.44, -5.875, -14.516], [-10.977, -8.471, -14.16], [-3.056, -4.299, -13.878], [-6.956, -7.212, -12.804], [-6.331, -1.656, -12.729], [-11.274, -6.469, -12.51], [-1.932, -2.343, -12.497], [-4.721, -6.811, -11.101], [-8.615, -2.261, -11.048], [-4.3, -2.176, -10.91], [-9.047, -6.776, -10.842], [-4.55, -4.546, -9.361], [-0.031, -0.022, -9.347], [-8.941, -4.471, -9.246], [-9.051, -9.0, -9.134], [-2.267, -4.498, -7.872], [-6.711, -4.496, -7.788], [-6.835, -0.0, -7.786], [-2.228, -0.007, -7.801], [-11.251, -6.751, -6.324], [-6.75, -6.751, -6.324], [-6.75, -2.25, -6.324], [-2.25, -2.25, -6.324], [-9.0, -6.751, -4.631], [-4.5, -6.751, -4.631], [-4.5, -2.25, -4.631], [-9.0, -2.25, -4.631], [-9.0, -4.501, -2.94], [-4.5, -4.501, -2.94], [-4.5, 0.0, -2.94], [0.0, 0.0, -2.94], [-2.25, -4.501, -1.47], [-6.75, -4.501, -1.47], [-6.75, 0.0, -1.47], [-2.25, 0.0, -1.47], [-11.251, -6.751, 0.0], [-6.75, -6.751, 0.0], [-6.75, -2.25, 0.0], [-2.25, -2.25, 0.0], [-9.0, -6.751, 1.693], [-4.5, -6.751, 1.693], [-4.5, -2.25, 1.693], [-9.0, -2.25, 1.693], [-9.0, -4.501, 3.384], [-4.5, -4.501, 3.384], [-4.5, 0.0, 3.384], [0.0, 0.0, 3.384], [-2.25, -4.501, 4.854], [-6.75, -4.501, 4.854], [-6.75, 0.0, 4.854], [-2.25, 0.0, 4.854], [-11.251, -6.751, 6.324], [-6.75, -6.751, 6.324], [-6.75, -2.25, 6.324], [-2.25, -2.25, 6.324], [-9.039, -6.895, 8.073], [-4.517, -6.707, 8.029], [-4.459, -2.209, 8.099], [-8.996, -2.343, 7.949], [-8.918, -4.653, 9.662], [-4.738, -4.442, 9.734], [-0.168, -0.068, 9.564], [-4.494, -0.06, 9.972], [-6.973, -0.591, 10.994], [-6.666, -8.27, 11.172], [-6.808, -4.494, 11.427], [-10.061, -3.12, 11.504], [-3.438, -5.773, 11.901], [-9.256, -6.829, 12.603], [-3.743, -2.338, 12.637], [-7.95, -2.24, 12.829], [-5.732, -6.516, 12.967], [-11.523, -7.964, 12.945], [-4.752, -8.994, 13.431], [-10.368, -4.655, 13.518], [-7.852, -8.889, 13.505], [-5.696, -3.622, 13.694], [-1.305, -2.004, 14.303], [-7.932, -6.132, 14.458], [-5.738, -0.913, 14.351], [-3.462, -5.752, 14.643], [-8.022, -3.497, 15.065], [-5.892, -7.9, 15.277], [-3.462, -2.867, 15.31], [-10.173, -7.258, 15.38], [-5.72, -5.235, 15.822], [-7.939, -0.748, 15.872], [-3.541, -0.142, 16.075], [-10.251, -4.599, 16.153], [-5.733, -2.492, 16.572], [-12.405, -7.153, 16.779], [-7.92, -6.23, 17.033], [-1.179, -1.701, 16.93], [-10.177, -8.672, 17.549], [-3.448, -4.145, 17.526], [-7.923, -3.499, 17.689], [-5.664, -7.994, 17.788], [-3.418, -1.466, 18.304], [-10.159, -5.974, 18.336], [-5.637, -5.281, 18.454], [-7.904, -0.818, 18.478], [-7.866, -7.778, 19.185], [-10.123, -3.256, 19.119], [-5.633, -2.422, 19.32], [-12.372, -6.899, 19.385], [-7.847, -4.858, 19.922], [-1.081, -0.372, 19.958], [-10.12, -8.698, 20.119], [-3.362, -4.19, 20.1], [-5.616, -6.655, 20.678], [-7.855, -2.164, 20.676], [-3.301, -1.511, 20.892], [-10.032, -6.026, 20.913], [-5.588, -3.962, 21.47], [-12.328, -8.476, 21.542], [-7.761, -7.61, 21.884], [-10.025, -3.093, 21.816], [-5.443, -1.001, 22.32], [-3.216, -5.528, 22.314]]}, "structure_relaxed_in_r2scan": {"lattice_angstrom": [[-9.0, 0.0, 0.0], [-4.5, -9.002, 0.0], [1.538, 4.02, 41.432]], "species": ["Ti", "Ti", "Ti", "Ti", "Ge", "Ge", "Ge", "Ge", "Ge", "Ge", "Ge", "Ge", "Ti", "Ti", "Ti", "Ti", "Te", "Te", "Se", "Se", "Se", "Se", "Cd", "Cd", "Cd", "Cd", "Te", "Te", "Te", "Te", "Cd", "Cd", "Cd", "Cd", "Se", "Se", "Se", "Se", "Cd", "Cd", "Cd", "Cd", "Te", "Te", "Te", "Te", "Cd", "Cd", "Cd", "Cd", "Se", "Se", "Se", "Se", "Cd", "Cd", "Cd", "Cd", "Te", "Te", "Te", "Te", "Cd", "Cd", "Cd", "Cd", "Se", "Se", "Se", "Se", "Cd", "Cd", "Cd", "Cd", "Te", "Te", "Te", "Te", "Cd", "Cd", "Cd", "Cd", "Se", "Se", "Se", "Se", "Se", "Ge", "Ge", "Ti", "Ti", "Ti", "Ge", "Ti", "Ti", "Ge", "Ge", "Ge", "Ge", "Ge", "Ge", "Ge", "Ti", "Ti", "Ti", "Ti", "Ge", "Ge", "Ge", "Ge", "Ge", "Ge", "Ge", "Ge", "Ti", "Ti", "Ti", "Ti", "Ge", "Ge", "Ge", "Ge", "Ge", "Ge", "Ge", "Ge", "Ti", "Ti", "Ti", "Ti", "Ge", "Ge", "Ge", "Ge", "Ge", "Ge", "Ge", "Ge"], "cartesian_positions_angstrom": [[-9.446, -8.936, -18.856], [-2.678, -4.424, -18.843], [-4.933, -6.924, -18.301], [-7.19, -2.355, -18.26], [-2.595, -1.675, -18.149], [-9.272, -6.166, -18.122], [-11.673, -8.652, -17.502], [-4.813, -4.126, -17.334], [-7.254, -7.949, -17.368], [-9.541, -3.384, -17.25], [-11.552, -6.033, -16.667], [-4.881, -1.488, -16.59], [-7.067, -5.245, -16.526], [-0.387, -0.661, -16.521], [-9.445, -7.633, -15.978], [-2.716, -2.927, -15.913], [-4.9, -6.86, -15.502], [-7.224, -2.558, -15.427], [-2.192, -0.682, -14.636], [-8.473, -5.825, -14.521], [-10.95, -8.506, -14.14], [-3.002, -4.349, -13.937], [-6.99, -7.197, -12.833], [-6.29, -1.666, -12.676], [-11.306, -6.501, -12.506], [-1.91, -2.378, -12.576], [-4.746, -6.809, -11.085], [-8.621, -2.273, -11.042], [-4.242, -2.206, -10.887], [-9.061, -6.792, -10.835], [-4.544, -4.56, -9.336], [-0.034, -0.03, -9.346], [-8.944, -4.483, -9.244], [-9.047, -9.019, -9.129], [-2.259, -4.504, -7.851], [-6.715, -4.497, -7.775], [-6.832, -0.004, -7.778], [-2.225, -0.006, -7.784], [-11.251, -6.751, -6.324], [-6.75, -6.751, -6.324], [-6.75, -2.25, -6.324], [-2.25, -2.25, -6.324], [-9.0, -6.751, -4.631], [-4.5, -6.751, -4.631], [-4.5, -2.25, -4.631], [-9.0, -2.25, -4.631], [-9.0, -4.501, -2.94], [-4.5, -4.501, -2.94], [-4.5, 0.0, -2.94], [0.0, 0.0, -2.94], [-2.25, -4.501, -1.47], [-6.75, -4.501, -1.47], [-6.75, 0.0, -1.47], [-2.25, 0.0, -1.47], [-11.251, -6.751, 0.0], [-6.75, -6.751, 0.0], [-6.75, -2.25, 0.0], [-2.25, -2.25, 0.0], [-9.0, -6.751, 1.693], [-4.5, -6.751, 1.693], [-4.5, -2.25, 1.693], [-9.0, -2.25, 1.693], [-9.0, -4.501, 3.384], [-4.5, -4.501, 3.384], [-4.5, 0.0, 3.384], [0.0, 0.0, 3.384], [-2.25, -4.501, 4.854], [-6.75, -4.501, 4.854], [-6.75, 0.0, 4.854], [-2.25, 0.0, 4.854], [-11.251, -6.751, 6.324], [-6.75, -6.751, 6.324], [-6.75, -2.25, 6.324], [-2.25, -2.25, 6.324], [-9.036, -6.89, 8.04], [-4.51, -6.741, 8.016], [-4.458, -2.237, 8.07], [-8.997, -2.342, 7.937], [-8.865, -4.662, 9.655], [-4.726, -4.475, 9.719], [-0.142, -0.089, 9.62], [-4.498, -0.069, 9.928], [-6.935, -0.603, 11.018], [-6.699, -8.305, 11.167], [-6.761, -4.542, 11.408], [-9.966, -3.175, 11.546], [-3.421, -5.807, 11.89], [-9.2, -6.862, 12.651], [-3.827, -2.283, 12.678], [-7.909, -2.248, 12.882], [-5.686, -6.515, 12.952], [-11.503, -7.952, 12.962], [-4.722, -8.961, 13.48], [-10.283, -4.676, 13.583], [-7.754, -8.892, 13.538], [-5.635, -3.632, 13.747], [-1.293, -2.014, 14.214], [-7.873, -6.06, 14.45], [-5.653, -0.876, 14.339], [-3.418, -5.623, 14.628], [-7.971, -3.448, 15.113], [-5.818, -7.851, 15.311], [-3.403, -2.814, 15.367], [-10.134, -7.232, 15.431], [-5.678, -5.235, 15.858], [-7.881, -0.711, 15.872], [-3.477, -0.09, 16.107], [-10.192, -4.547, 16.198], [-5.694, -2.442, 16.606], [-12.399, -7.066, 16.776], [-7.918, -6.247, 17.038], [-1.172, -1.698, 16.889], [-10.168, -8.701, 17.565], [-3.424, -4.182, 17.547], [-7.911, -3.462, 17.73], [-5.659, -7.956, 17.835], [-3.41, -1.468, 18.343], [-10.187, -5.979, 18.353], [-5.671, -5.229, 18.507], [-7.922, -0.762, 18.515], [-7.907, -7.735, 19.205], [-10.16, -3.187, 19.122], [-5.66, -2.437, 19.334], [-12.421, -6.929, 19.381], [-7.919, -4.878, 19.942], [-1.141, -0.412, 19.97], [-10.167, -8.702, 20.146], [-3.403, -4.174, 20.122], [-5.676, -6.674, 20.699], [-7.902, -2.154, 20.715], [-3.385, -1.491, 20.944], [-10.141, -5.998, 20.949], [-5.662, -3.94, 21.49], [-12.392, -8.443, 21.565], [-7.862, -7.681, 21.882], [-10.116, -3.15, 21.79], [-5.552, -1.034, 22.358], [-3.353, -5.562, 22.327]]}}, {"contact_face": "(100)", "contact_strains_percent": [4.4, 2.9], "area_angstrom2": 40.5, "formula": "Cd18Ge20Se10Te12Ti13", "electron_barrier_eV": -0.01, "hole_barrier_eV": 1.11, "interface_energy_J_per_m2": 0.55, "rough_electron_barriers_at_the_semiconductors_upper_and_lower_faces_from_the_field_in_its_middle_eV": [-0.39, 0.37], "k_mesh": [4, 4, 1], "largest_force_eV_per_angstrom": 0.119, "relaxation_settled": true, "thickest_mixed_layer_angstrom": 1.2, "contact_atoms": 33, "contact_atoms_over_3.6_angstrom_from_the_semiconductors": 18, "structure_from_the_learned_potential": {"lattice_angstrom": [[4.5, 4.501, 0.0], [-4.5, 4.501, 0.0], [2.496, 1.87, 45.325]], "species": ["Ge", "Ge", "Ti", "Ge", "Ti", "Ge", "Ge", "Ti", "Te", "Ti", "Se", "Se", "Cd", "Cd", "Te", "Te", "Cd", "Cd", "Se", "Se", "Cd", "Cd", "Te", "Te", "Cd", "Cd", "Se", "Se", "Cd", "Cd", "Te", "Te", "Cd", "Cd", "Se", "Se", "Cd", "Cd", "Te", "Te", "Cd", "Cd", "Se", "Se", "Cd", "Cd", "Te", "Te", "Ti", "Te", "Ti", "Ge", "Ge", "Ge", "Ti", "Ti", "Ge", "Ge", "Ge", "Ge", "Ti", "Ge", "Ge", "Ti", "Ge", "Ge", "Ti", "Ge", "Ge", "Ti", "Ge", "Ge", "Ti"], "cartesian_positions_angstrom": [[0.523, 7.102, -18.612], [-0.914, 2.663, -18.6], [2.058, 2.604, -18.473], [1.524, 4.978, -17.473], [-0.204, 0.344, -17.47], [-1.83, 4.854, -17.293], [-0.657, 7.059, -16.124], [-2.4, 2.587, -16.044], [0.394, 2.508, -15.757], [4.244, 4.648, -14.65], [1.948, 5.174, -14.055], [-2.458, 4.139, -13.859], [-1.32, 6.524, -13.514], [-2.196, 2.249, -11.872], [0.39, 2.265, -11.05], [-0.264, 6.758, -10.88], [-0.028, 0.135, -9.286], [-0.026, 4.399, -9.278], [2.237, 4.521, -7.803], [-2.27, 4.481, -7.803], [-2.25, 6.751, -6.324], [2.25, 6.751, -6.324], [0.0, 6.751, -4.631], [0.0, 2.25, -4.631], [0.0, 0.0, -2.94], [0.0, 4.501, -2.94], [2.25, 4.501, -1.47], [-2.25, 4.501, -1.47], [-2.25, 6.751, 0.0], [2.25, 6.751, 0.0], [0.0, 6.751, 1.693], [0.0, 2.25, 1.693], [0.0, 0.0, 3.384], [0.0, 4.501, 3.384], [2.25, 4.501, 4.854], [-2.25, 4.501, 4.854], [-2.25, 6.751, 6.324], [2.25, 6.751, 6.324], [0.002, 6.782, 8.042], [-0.001, 2.214, 8.036], [-0.003, 4.494, 9.638], [-4.479, 4.503, 9.764], [2.209, 4.496, 11.197], [-2.192, 4.491, 11.225], [-2.222, 6.761, 12.611], [2.215, 6.727, 12.644], [0.017, 1.853, 14.367], [-0.011, 7.063, 14.471], [-2.187, 2.28, 15.826], [1.776, 4.184, 16.406], [-4.428, 4.516, 16.754], [-1.679, 4.605, 16.835], [-0.636, 2.266, 18.037], [0.74, 6.796, 18.038], [-2.132, 6.747, 18.189], [0.109, 4.506, 19.25], [-2.943, 4.452, 19.288], [3.132, 4.541, 19.327], [-0.723, 6.757, 20.568], [0.901, 2.223, 20.54], [-2.184, 2.236, 20.522], [-1.382, 4.484, 21.767], [1.54, 4.489, 21.779], [-4.41, 4.498, 21.811], [-0.714, 2.245, 23.01], [0.869, 6.729, 23.012], [-2.172, 6.733, 23.032], [3.125, 4.506, 24.251], [-2.959, 4.464, 24.243], [0.077, 4.497, 24.224], [-0.687, 6.734, 25.507], [0.884, 2.244, 25.468], [-2.169, 2.232, 25.513]]}, "structure_relaxed_in_r2scan": {"lattice_angstrom": [[4.5, 4.501, 0.0], [-4.5, 4.501, 0.0], [2.503, 1.887, 45.277]], "species": ["Ge", "Ge", "Ti", "Ge", "Ti", "Ge", "Ge", "Ti", "Te", "Ti", "Se", "Se", "Cd", "Cd", "Te", "Te", "Cd", "Cd", "Se", "Se", "Cd", "Cd", "Te", "Te", "Cd", "Cd", "Se", "Se", "Cd", "Cd", "Te", "Te", "Cd", "Cd", "Se", "Se", "Cd", "Cd", "Te", "Te", "Cd", "Cd", "Se", "Se", "Cd", "Cd", "Te", "Te", "Ti", "Te", "Ti", "Ge", "Ge", "Ge", "Ti", "Ti", "Ge", "Ge", "Ge", "Ge", "Ti", "Ge", "Ge", "Ti", "Ge", "Ge", "Ti", "Ge", "Ge", "Ti", "Ge", "Ge", "Ti"], "cartesian_positions_angstrom": [[0.548, 7.118, -18.655], [-0.913, 2.611, -18.649], [2.062, 2.61, -18.466], [1.455, 4.998, -17.462], [-0.205, 0.326, -17.446], [-1.775, 4.828, -17.33], [-0.644, 7.07, -16.177], [-2.403, 2.593, -16.005], [0.409, 2.495, -15.813], [4.219, 4.675, -14.655], [1.946, 5.14, -14.016], [-2.489, 4.165, -13.841], [-1.261, 6.521, -13.552], [-2.184, 2.261, -11.88], [0.384, 2.274, -11.012], [-0.244, 6.761, -10.858], [-0.039, 0.134, -9.27], [-0.038, 4.408, -9.258], [2.229, 4.521, -7.773], [-2.28, 4.483, -7.774], [-2.25, 6.751, -6.324], [2.25, 6.751, -6.324], [0.0, 6.751, -4.631], [0.0, 2.25, -4.631], [0.0, 0.0, -2.94], [0.0, 4.501, -2.94], [2.25, 4.501, -1.47], [-2.25, 4.501, -1.47], [-2.25, 6.751, 0.0], [2.25, 6.751, 0.0], [0.0, 6.751, 1.693], [0.0, 2.25, 1.693], [0.0, 0.0, 3.384], [0.0, 4.501, 3.384], [2.25, 4.501, 4.854], [-2.25, 4.501, 4.854], [-2.25, 6.751, 6.324], [2.25, 6.751, 6.324], [0.003, 6.775, 8.027], [-0.002, 2.219, 8.023], [-0.007, 4.493, 9.656], [-4.486, 4.5, 9.767], [2.211, 4.482, 11.172], [-2.204, 4.501, 11.199], [-2.226, 6.753, 12.642], [2.217, 6.724, 12.641], [-0.009, 1.962, 14.372], [0.002, 7.064, 14.426], [-2.214, 2.244, 15.84], [1.812, 4.16, 16.416], [-4.415, 4.545, 16.734], [-1.742, 4.593, 16.91], [-0.648, 2.226, 18.022], [0.799, 6.819, 18.062], [-2.131, 6.737, 18.216], [0.084, 4.499, 19.186], [-2.934, 4.457, 19.33], [3.148, 4.518, 19.343], [-0.666, 6.723, 20.566], [0.852, 2.258, 20.562], [-2.179, 2.227, 20.493], [-1.451, 4.472, 21.776], [1.623, 4.507, 21.779], [-4.41, 4.493, 21.807], [-0.658, 2.241, 23.025], [0.818, 6.722, 23.024], [-2.163, 6.732, 22.996], [3.088, 4.507, 24.216], [-2.93, 4.471, 24.22], [0.086, 4.491, 24.22], [-0.672, 6.763, 25.463], [0.861, 2.216, 25.436], [-2.172, 2.227, 25.524]]}}, {"contact_face": "(131)", "contact_strains_percent": [3.5, -1.0], "area_angstrom2": 81.0, "formula": "Cd32Ge46Se20Te16Ti26", "electron_barrier_eV": -0.13, "hole_barrier_eV": 1.23, "interface_energy_J_per_m2": 0.87, "rough_electron_barriers_at_the_semiconductors_upper_and_lower_faces_from_the_field_in_its_middle_eV": [-0.34, 0.08], "depth_of_the_deepest_atom_whose_bonding_differs_from_the_bulks_angstrom": 3.4, "k_mesh": [4, 4, 1], "largest_force_eV_per_angstrom": 0.1, "relaxation_settled": true, "thickest_mixed_layer_angstrom": 0.0, "contact_atoms": 72, "contact_atoms_over_3.6_angstrom_from_the_semiconductors": 53, "structure_from_the_learned_potential": {"lattice_angstrom": [[-9.0, 0.0, 0.0], [-4.5, -9.002, 0.0], [0.272, 1.897, 42.04]], "species": ["Ge", "Ge", "Ge", "Ti", "Ge", "Ti", "Ge", "Ge", "Ge", "Ti", "Ge", "Ti", "Ge", "Ti", "Ti", "Ge", "Ge", "Ge", "Ge", "Ge", "Ti", "Ge", "Ti", "Ti", "Se", "Se", "Se", "Cd", "Se", "Cd", "Cd", "Cd", "Te", "Te", "Te", "Te", "Cd", "Cd", "Cd", "Cd", "Se", "Se", "Se", "Se", "Cd", "Cd", "Cd", "Cd", "Te", "Te", "Te", "Te", "Cd", "Cd", "Cd", "Cd", "Se", "Se", "Se", "Se", "Cd", "Cd", "Cd", "Cd", "Te", "Te", "Te", "Te", "Cd", "Cd", "Cd", "Cd", "Se", "Se", "Se", "Se", "Cd", "Cd", "Cd", "Cd", "Te", "Te", "Te", "Te", "Cd", "Cd", "Cd", "Cd", "Se", "Se", "Se", "Se", "Ti", "Ti", "Ge", "Ti", "Ge", "Ge", "Ge", "Ge", "Ge", "Ti", "Ge", "Ti", "Ge", "Ti", "Ti", "Ge", "Ge", "Ge", "Ti", "Ge", "Ti", "Ge", "Ge", "Ge", "Ge", "Ge", "Ti", "Ti", "Ge", "Ge", "Ge", "Ge", "Ti", "Ti", "Ge", "Ge", "Ge", "Ge", "Ti", "Ti", "Ge", "Ge", "Ge", "Ge", "Ti", "Ti", "Ge", "Ge"], "cartesian_positions_angstrom": [[-8.838, -5.338, -19.124], [-6.511, -0.861, -19.049], [-0.482, -0.878, -18.962], [-5.826, -5.346, -19.034], [-2.804, -5.345, -18.9], [-3.498, -0.934, -18.912], [-9.485, -7.785, -18.502], [-6.558, -7.796, -18.511], [-7.273, -3.26, -18.439], [-10.268, -3.261, -18.455], [-4.318, -3.31, -18.309], [-12.498, -7.8, -18.318], [-7.399, -6.038, -16.86], [-10.305, -5.947, -16.758], [-7.962, -1.418, -16.722], [-4.299, -5.916, -16.634], [-5.033, -1.622, -16.371], [-1.99, -1.759, -16.284], [-5.266, -8.43, -16.285], [-8.888, -3.74, -16.239], [-8.04, -8.486, -16.214], [-10.865, -8.411, -16.157], [-6.01, -4.022, -16.091], [-8.34, -5.734, -14.56], [-10.778, -5.216, -14.241], [-7.741, -0.273, -14.191], [-8.171, -8.143, -13.773], [-2.277, -2.436, -13.572], [-6.352, -4.525, -13.627], [-11.127, -7.255, -12.616], [-6.816, -2.134, -12.398], [-6.712, -6.782, -11.976], [-4.284, -2.186, -11.238], [-9.306, -2.253, -11.163], [-4.284, -6.808, -10.804], [-9.136, -6.691, -10.612], [-4.48, -4.334, -9.371], [-4.452, -0.141, -9.255], [-9.01, -0.16, -9.263], [-9.062, -4.267, -9.185], [-2.32, -4.466, -7.776], [-6.733, -4.464, -7.868], [-6.739, -0.052, -7.828], [-2.231, -0.018, -7.786], [-11.251, -6.751, -6.324], [-6.75, -6.751, -6.324], [-6.75, -2.25, -6.324], [-2.25, -2.25, -6.324], [-9.0, -6.751, -4.631], [-4.5, -6.751, -4.631], [-4.5, -2.25, -4.631], [-9.0, -2.25, -4.631], [-9.0, -4.501, -2.94], [-4.5, -4.501, -2.94], [-4.5, 0.0, -2.94], [0.0, 0.0, -2.94], [-2.25, -4.501, -1.47], [-6.75, -4.501, -1.47], [-6.75, 0.0, -1.47], [-2.25, 0.0, -1.47], [-11.251, -6.751, 0.0], [-6.75, -6.751, 0.0], [-6.75, -2.25, 0.0], [-2.25, -2.25, 0.0], [-9.0, -6.751, 1.693], [-4.5, -6.751, 1.693], [-4.5, -2.25, 1.693], [-9.0, -2.25, 1.693], [-9.0, -4.501, 3.384], [-4.5, -4.501, 3.384], [-4.5, 0.0, 3.384], [0.0, 0.0, 3.384], [-2.25, -4.501, 4.854], [-6.75, -4.501, 4.854], [-6.75, 0.0, 4.854], [-2.25, 0.0, 4.854], [-11.251, -6.751, 6.324], [-6.75, -6.751, 6.324], [-6.75, -2.25, 6.324], [-2.25, -2.25, 6.324], [-9.052, -6.493, 8.049], [-4.469, -6.671, 8.08], [-4.485, -2.397, 8.009], [-9.008, -2.234, 8.055], [-9.414, -8.925, 9.161], [-8.446, 0.041, 9.568], [-4.808, -4.505, 9.954], [-9.399, -4.218, 10.014], [-7.159, -5.125, 11.032], [-6.284, -1.055, 11.138], [-2.634, -4.133, 11.509], [-5.495, -8.723, 11.737], [-8.082, -0.866, 12.915], [-7.584, -5.137, 13.449], [-10.389, -5.335, 13.522], [-5.262, -0.66, 13.494], [-4.703, -5.283, 13.583], [-2.484, -0.767, 13.603], [-8.385, -7.554, 13.841], [-6.089, -3.062, 13.914], [-9.052, -3.065, 13.995], [-3.18, -3.213, 14.061], [-11.517, -7.77, 14.036], [-5.359, -7.668, 14.128], [-6.954, -1.325, 15.688], [-3.109, -5.846, 15.729], [-0.907, -1.347, 15.765], [-6.187, -5.852, 15.791], [-9.066, -5.898, 15.885], [-3.943, -1.381, 15.851], [-9.9, -8.278, 16.369], [-10.637, -3.765, 16.307], [-7.646, -3.782, 16.402], [-4.627, -3.806, 16.442], [-12.925, -8.265, 16.369], [-6.867, -8.284, 16.466], [-10.722, -6.53, 18.13], [-8.445, -2.024, 18.134], [-5.444, -2.039, 18.188], [-7.677, -6.548, 18.235], [-4.639, -6.577, 18.287], [-2.378, -2.082, 18.225], [-6.215, -4.463, 18.763], [-8.472, -8.976, 18.773], [-5.441, -8.996, 18.818], [-3.19, -4.488, 18.804], [-9.162, -4.489, 18.849], [-11.393, -8.983, 18.847], [-6.25, -7.254, 20.571], [-3.996, -2.744, 20.569], [-9.98, -2.747, 20.596], [-12.219, -7.256, 20.632], [-9.191, -7.29, 20.657], [-6.931, -2.772, 20.637], [-10.774, -5.166, 21.174], [-8.519, -0.668, 21.159], [-5.464, -0.705, 21.216], [-7.73, -5.205, 21.176], [-4.669, -5.199, 21.288], [-2.472, -0.712, 21.291]]}, "structure_relaxed_in_r2scan": {"lattice_angstrom": [[-9.0, 0.0, 0.0], [-4.5, -9.002, 0.0], [0.353, 1.971, 42.022]], "species": ["Ge", "Ge", "Ge", "Ti", "Ge", "Ti", "Ge", "Ge", "Ge", "Ti", "Ge", "Ti", "Ge", "Ti", "Ti", "Ge", "Ge", "Ge", "Ge", "Ge", "Ti", "Ge", "Ti", "Ti", "Se", "Se", "Se", "Cd", "Se", "Cd", "Cd", "Cd", "Te", "Te", "Te", "Te", "Cd", "Cd", "Cd", "Cd", "Se", "Se", "Se", "Se", "Cd", "Cd", "Cd", "Cd", "Te", "Te", "Te", "Te", "Cd", "Cd", "Cd", "Cd", "Se", "Se", "Se", "Se", "Cd", "Cd", "Cd", "Cd", "Te", "Te", "Te", "Te", "Cd", "Cd", "Cd", "Cd", "Se", "Se", "Se", "Se", "Cd", "Cd", "Cd", "Cd", "Te", "Te", "Te", "Te", "Cd", "Cd", "Cd", "Cd", "Se", "Se", "Se", "Se", "Ti", "Ti", "Ge", "Ti", "Ge", "Ge", "Ge", "Ge", "Ge", "Ti", "Ge", "Ti", "Ge", "Ti", "Ti", "Ge", "Ge", "Ge", "Ti", "Ge", "Ti", "Ge", "Ge", "Ge", "Ge", "Ge", "Ti", "Ti", "Ge", "Ge", "Ge", "Ge", "Ti", "Ti", "Ge", "Ge", "Ge", "Ge", "Ti", "Ti", "Ge", "Ge", "Ge", "Ge", "Ti", "Ti", "Ge", "Ge"], "cartesian_positions_angstrom": [[-8.822, -5.366, -19.105], [-6.52, -0.889, -19.052], [-0.507, -0.906, -19.028], [-5.854, -5.377, -19.036], [-2.841, -5.378, -18.962], [-3.492, -0.962, -18.897], [-9.506, -7.832, -18.485], [-6.545, -7.83, -18.516], [-7.284, -3.29, -18.437], [-10.307, -3.3, -18.486], [-4.309, -3.335, -18.273], [-12.51, -7.842, -18.357], [-7.386, -6.067, -16.841], [-10.324, -5.985, -16.766], [-8.019, -1.424, -16.748], [-4.254, -5.884, -16.644], [-5.112, -1.617, -16.365], [-1.94, -1.707, -16.344], [-5.231, -8.423, -16.267], [-8.978, -3.743, -16.249], [-8.089, -8.472, -16.185], [-10.917, -8.406, -16.129], [-6.008, -4.047, -16.091], [-8.347, -5.672, -14.553], [-10.787, -5.221, -14.229], [-7.788, -0.222, -14.117], [-8.188, -8.089, -13.747], [-2.192, -2.392, -13.671], [-6.317, -4.511, -13.628], [-11.035, -7.296, -12.613], [-6.829, -2.13, -12.398], [-6.681, -6.758, -11.977], [-4.282, -2.171, -11.234], [-9.317, -2.247, -11.126], [-4.248, -6.797, -10.792], [-9.104, -6.68, -10.562], [-4.485, -4.326, -9.384], [-4.443, -0.147, -9.248], [-9.001, -0.138, -9.257], [-9.063, -4.258, -9.162], [-2.328, -4.463, -7.752], [-6.722, -4.463, -7.838], [-6.731, -0.049, -7.797], [-2.22, -0.018, -7.758], [-11.251, -6.751, -6.324], [-6.75, -6.751, -6.324], [-6.75, -2.25, -6.324], [-2.25, -2.25, -6.324], [-9.0, -6.751, -4.631], [-4.5, -6.751, -4.631], [-4.5, -2.25, -4.631], [-9.0, -2.25, -4.631], [-9.0, -4.501, -2.94], [-4.5, -4.501, -2.94], [-4.5, 0.0, -2.94], [0.0, 0.0, -2.94], [-2.25, -4.501, -1.47], [-6.75, -4.501, -1.47], [-6.75, 0.0, -1.47], [-2.25, 0.0, -1.47], [-11.251, -6.751, 0.0], [-6.75, -6.751, 0.0], [-6.75, -2.25, 0.0], [-2.25, -2.25, 0.0], [-9.0, -6.751, 1.693], [-4.5, -6.751, 1.693], [-4.5, -2.25, 1.693], [-9.0, -2.25, 1.693], [-9.0, -4.501, 3.384], [-4.5, -4.501, 3.384], [-4.5, 0.0, 3.384], [0.0, 0.0, 3.384], [-2.25, -4.501, 4.854], [-6.75, -4.501, 4.854], [-6.75, 0.0, 4.854], [-2.25, 0.0, 4.854], [-11.251, -6.751, 6.324], [-6.75, -6.751, 6.324], [-6.75, -2.25, 6.324], [-2.25, -2.25, 6.324], [-9.047, -6.504, 8.039], [-4.465, -6.681, 8.068], [-4.486, -2.384, 8.011], [-9.008, -2.253, 8.036], [-9.388, -8.916, 9.231], [-8.432, 0.022, 9.585], [-4.818, -4.502, 9.965], [-9.365, -4.211, 10.065], [-7.138, -5.161, 11.022], [-6.332, -1.063, 11.137], [-2.641, -4.12, 11.497], [-5.572, -8.704, 11.666], [-8.219, -0.873, 12.917], [-7.591, -5.148, 13.469], [-10.463, -5.346, 13.53], [-5.316, -0.65, 13.497], [-4.693, -5.31, 13.584], [-2.47, -0.802, 13.545], [-8.317, -7.597, 13.903], [-6.074, -3.096, 13.913], [-9.107, -3.103, 14.002], [-3.156, -3.219, 14.087], [-11.584, -7.796, 14.037], [-5.362, -7.69, 14.105], [-6.999, -1.344, 15.627], [-3.141, -5.86, 15.766], [-0.934, -1.354, 15.766], [-6.158, -5.857, 15.812], [-9.103, -5.911, 15.876], [-3.936, -1.388, 15.845], [-9.91, -8.303, 16.363], [-10.639, -3.788, 16.365], [-7.663, -3.797, 16.374], [-4.663, -3.81, 16.432], [-12.932, -8.295, 16.383], [-6.919, -8.296, 16.428], [-10.714, -6.556, 18.171], [-8.438, -2.047, 18.154], [-5.416, -2.038, 18.194], [-7.676, -6.539, 18.209], [-4.674, -6.568, 18.222], [-2.41, -2.071, 18.206], [-6.196, -4.459, 18.799], [-8.436, -8.975, 18.815], [-5.436, -9.002, 18.829], [-3.182, -4.485, 18.817], [-9.177, -4.482, 18.815], [-11.391, -8.987, 18.808], [-6.2, -7.23, 20.569], [-3.937, -2.721, 20.58], [-9.952, -2.717, 20.571], [-12.192, -7.228, 20.582], [-9.174, -7.249, 20.605], [-6.916, -2.741, 20.589], [-10.717, -5.141, 21.182], [-8.443, -0.649, 21.136], [-5.427, -0.672, 21.188], [-7.691, -5.179, 21.177], [-4.657, -5.147, 21.182], [-2.442, -0.656, 21.242]]}}], "notes_on_the_results": {"notes": ["in cells 1, 2 and 3 the two interfaces together are rich in the semiconductor's anions, as the search could choose among a face's endings and add atoms; a real contact with fewer to draw on could have another barrier", "at electron barriers under 0.14 eV the Fermi level is inside r²SCAN's own conduction band, whose electrons may hold the barrier up", "the search could add or remove atoms at the chemical potentials given, as if from a reservoir, and the interface energy includes what that gained; had the two crystals been their only source, with pure elements left over or the alloy's proportions shifted, the same cells would give 1.31 J/m², or less if those elements reacted in turn", "along (001) this ordered alloy is a stack of pure planes, and the search tried only three of each face's four endings, so which parent compound's layer meets the contact, and a surplus of up to a plane, may come from that limit or from only a slight preference"]}, "run_times": ["structure search with the learned potential PET-MAD, 3 runs (73 to 140 atoms): 690 to 1,228 s each on 16 vCPUs (AMD EPYC).", "r²SCAN relaxation in our DFT code, 3 runs (73 to 140 atoms): 105 to 559 s each on 16 vCPUs (AMD EPYC, Intel Xeon).", "r²SCAN single point in our DFT code (138 atoms): 548 s on 60 vCPUs (AMD EPYC).", "r²SCAN single point in our DFT code (73 atoms): 106 s on 16 vCPUs (AMD EPYC).", "r²SCAN single point in our DFT code (140 atoms): 445 s on 60 vCPUs (Intel Xeon)."]}